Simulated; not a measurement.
{"formula": "Ni3V2O8", "space_group": "Cmce", "property": "relaxed structure and ground state", "method": {"name": "revPBE", "program": "dft", "in_general": "The crystal is relaxed with density functional theory in a plane-wave PAW code, using revPBE, a GGA functional, with spin. DFT starts from a learned potential's guess (PET-MAD or PET-OMat) where that lies near the starting structure, and from the starting structure too where the guess goes far. A few collinear magnetic orders are tried wherever a moment survives, and the relaxation keeps the starting symmetry unless such an order lowers it. All this is at 0 K, for perfectly ordered crystals, without zero-point energy, spin–orbit coupling, a Hubbard U or long-range dispersion forces."}, "structure": {"cell": {"a": 5.985, "b": 11.572, "c": 8.331}, "sites": [["Ni", "4a", 0, 0, 0], ["Ni", "8e", 0.25, 0.1303, 0.25], ["V", "8f", 0, 0.124, 0.6176], ["O", "8f", 0, -0.0012, 0.2448], ["O", "8f", 0, 0.2476, 0.2271], ["O", "16g", 0.2337, 0.1176, 0.497]], "relaxed_in": "revPBE", "starting_structure": "a measured one from the Crystallography Open Database", "before_relaxation": {"space_group": "Cmce", "cell": {"a": 5.933, "b": 11.385, "c": 8.239}, "sites": [["Ni", "4a", 0, 0, 0], ["Ni", "8e", 0.25, 0.131, 0.25], ["V", "8f", 0, 0.124, 0.62], ["O", "8f", 0, 0.001, 0.241], ["O", "8f", 0, 0.249, 0.233], ["O", "16g", 0.237, 0.121, 0.495]]}}, "values": {"volume_Å3_per_atom": 11.1, "density_g_per_cm3": 4.67, "formation_energy_eV_per_atom": -1.486, "band_gap_eV": 1.08, "least_direct_gap_eV": 1.08, "magnetic_order": "ferrimagnetic", "net_spin_moment_μB_per_formula_unit": 2.0, "largest_atomic_spin_moment_μB": 1.51}, "measured": ["Measured at an unlisted temperature: a = 5.933 Å, b = 11.385 Å and c = 8.239 Å (Isasi, Journal of Alloys and Compounds 322, 89, 2001; COD 1526438). The relaxed volume is 3.7% larger. In the measured cell, the relaxed fractional coordinates put every atom within 0.06 Å of its measured place."], "notes_on_the_results": {"notes": ["Relaxed Ni₃V₂O₈: space group Cmce, 26 atoms in the primitive cell, 11.10 Å³ per atom, 4.67 g/cm³", "Neighbours: Ni1 has 6 O (2 at 2.04 and 4 at 2.10 Å) [NiO₆ octahedron, angles 81 to 99°]. Ni2 has 6 O (2 at 2.03, 2 at 2.07 and 2 at 2.13 Å) [NiO₆ octahedron, angles 86 to 96°]. V has 4 O (2 at 1.72, 1 at 1.74 and 1 at 1.83 Å) [VO₄ tetrahedron]. O1 has 1 V at 1.83 Å and 3 Ni (1 at 2.04 and 2 at 2.13 Å). O2 has 1 V at 1.74 Å and 2 Ni at 2.03 Å. O3 has 1 V at 1.72 Å and 2 Ni at 2.07 and 2.10 Å. The shortest Ni–Ni distance is 2.97 Å, Ni–V 3.40 Å and V–V 3.48 Å.", "Formation energy: −1.486 eV per atom, from ferromagnetic fcc Ni (space group Fm-3m), bcc V (space group Im-3m) and O₂ molecules.", "Magnetism: undecided, since the lowest states are too close to rank with confidence. One has opposed spins and no net moment, and the results here are for another, which is ferrimagnetic, with a net moment of 2.00 μB per formula unit (μ₀M = 0.162 T). Spins are opposed in half of the Ni1–Ni2 pairs at 2.97 Å and in all of the Ni2–Ni2 pairs at 2.99 Å. The moments within atomic spheres, whose radii are about 0.4 of each atom's shortest bond and so grow with it, are Ni1 1.51; Ni2 ±1.50; V 0.04; O1 0.06; O3 0.07 and 0.00 μB.", "This is the lowest state found from 19 collinear starts. On the structure relaxed from parallel spins, rougher runs with fewer k-points give the states these energies in meV per Ni, by the share of pairs that are opposed: this order (half of Ni1–Ni2 at 2.98 Å, none of Ni2–Ni2 at 5.00 Å, none of Ni1–Ni1 at 5.13 Å and all of Ni2–Ni2 at 5.16 Å), −6.9; half of Ni1–Ni2 at 2.98 Å, none of Ni2–Ni2 at 5.00 Å, all of Ni1–Ni1 at 5.13 Å and all of Ni2–Ni2 at 5.16 Å, −6.6; half of Ni1–Ni2 at 2.98 Å, none of Ni2–Ni2 at 5.00 Å, none of Ni1–Ni1 at 5.13 Å and none of Ni2–Ni2 at 5.16 Å, −5.4; all of Ni1–Ni2 at 2.98 Å, all of Ni2–Ni2 at 5.00 Å, none of Ni1–Ni1 at 5.13 Å and none of Ni2–Ni2 at 5.16 Å, −2.9; parallel, 0. With each relaxed and with the full k-points, this state lies 7.3 meV per Ni below parallel spins. The list leaves out further states, from −5.1 up.", "Band gap (revPBE): 1.08 eV, direct, at a point near k = (0.02, 0, 0.41). Both edges belong to the minority spin. The valence bands are as high at the zone-boundary point k = (0, 1, 0), to within 0.01 eV. Here k is in the reciprocal axes of the conventional cell."]}, "run_times": {"this_calculation": ["The learned potential PET-OMat, first guess at the structure, which DFT may not use (26 atoms): 10 s on 4 vCPUs (AMD EPYC).", "revPBE single point, 12 runs (26 atoms): from 9 s (48 k-points, light settings) to 33 s (48 k-points, spin-polarised, light settings) on 4 vCPUs (AMD EPYC), summing to 4.3 min.", "revPBE single point, 12 runs (spin-polarised): from 10 s (52 atoms, 24 k-points, light settings) to 49 s (26 atoms, 192 k-points) on 16 vCPUs, summing to 3.9 min.", "revPBE relaxation, 3 runs (26 atoms, spin-polarised): from 15 s (72 k-points, 6 steps) to 30 s (160 k-points, 4 steps) on 16 vCPUs (AMD EPYC), summing to 60 s.", "revPBE single point with band energies, 3 runs (26 atoms, 160 k-points, spin-polarised): from 17 s (bands at 26 k-points) to 25 s (bands at 64 k-points) on 16 vCPUs (AMD EPYC), summing to 62 s.", "Together these used 1.9 vCPU-hours."]}}